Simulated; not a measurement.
{"formula": "PrZnSn", "space_group": "P6_3/mmc", "property": "relaxed structure and formation energy", "method": {"name": "r²SCAN", "program": "our DFT code", "known_error": "On compounds of trivalent lanthanides with 4f in the core in our tests, it missed measured volumes by 1.5% and five formation enthalpies by 0.1 eV per atom on average. Its competing phases and elements may have used one too. Put on one zero, their energies agreed within 0.13 meV per atom in nine of ten, but about one magnetic run in fifty ended in another state."}, "notes": ["A learned potential took the relaxation's first steps, and DFT finished it. No distortion of lower symmetry was looked for, except any that an order of spins or orbitals brings, so the crystal may be unstable against one.", "The values with spin–orbit coupling rest on a further run, with no atom moved. All the others leave it out. The coupling's change in the states at the Fermi level is from a coarse mesh of k-points, which in our tests left it up to 0.06 per eV per atom off.", "The hull is built from a list of measured and predicted phases of these elements, in the same method. Most of those were relaxed by a learned potential and then loosely by DFT, which in a few left the potential's cell as it was.", "The states at the Fermi level are averaged over about 0.1 eV.", "A label such as Pr1 counts that element's sites, in the structure's order.", "The formation energy is relative to double hcp Pr, hcp Zn and grey Sn.", "Pr is calculated as trivalent, with its 4f electrons held in the core, so their moment and levels are left out. Its PAW file is pslibrary's, regenerated with an added f projector that was set by agreement with VASP.", "Holding 4f in the core leaves false steps in formation energy from one lanthanide to the next. The energy above the hull mostly cancels these steps. r²SCAN puts grey tin, the reference for Sn, about 0.1 eV per atom too far below white tin, the metal (against the real difference in Mehl et al., arXiv:2010.07168). So a metal's formation energy can be about 0.1 eV too high for each Sn atom, as our fit to measured intermetallics also finds, with a wide scatter. That changes its energy above the hull only where elemental Sn is a competing phase. A frozen 4f shell overstates the lanthanides' contraction. In our r²SCAN tests against measured cells, insulators' volumes were typically 2% too large with Pr or Nd and 1 to 2% too small with Dy to Tm, against 0.5% too large with Y, La or Lu.", "Its values with spin–orbit coupling are our DFT code's without it, plus the changes that VASP finds in r²SCAN, since our DFT code can't add it with our PAW files that hold 4f electrons in the core."], "values": {"formation_energy_eV_per_atom": -0.741, "energy_above_hull_meV_per_atom": 0, "band_gap_eV": 0.0, "states_at_fermi_level_per_eV_per_atom": 0.19, "unenhanced_sommerfeld_coefficient_mJ_per_K2_per_mol_of_atoms": 0.45, "density_g_per_cm3": 7.12, "volume_Å3_per_atom": 25.28, "magnetic_order_without_4f_moments": "none", "formation_energy_with_spin_orbit_eV_per_atom": -0.739, "band_gap_with_spin_orbit_eV": 0.0, "states_at_fermi_level_with_spin_orbit_per_eV_per_atom": 0.19, "dimensions_of_bonding": 3, "is_polar": false, "nearest_neighbours_Å": {"Zn–Sn": 2.7, "Pr–Zn": 3.07, "Pr–Sn": 3.29}, "neighbours": {"Pr1": "6 Sn at 3.29 Å and 6 Zn at 3.72 Å", "Pr2": "6 Zn at 3.07 Å and 6 Sn at 3.46 Å", "Zn": "3 Sn at 2.70 Å, 6 Pr (3 at 3.07 and 3 at 3.72 Å) and 1 Zn at 3.21 Å", "Sn": "3 Zn at 2.70 Å and 6 Pr (3 at 3.29 and 3 at 3.46 Å)"}, "lowest_mixture_of_other_formulas": [{"formula": "Pr2Zn17", "space_group": "R-3m", "share_of_atoms": 0.372, "formation_energy_eV_per_atom": -0.3, "structure_is_from": "the Materials Project"}, {"formula": "PrSn", "space_group": "Cmcm", "share_of_atoms": 0.353, "formation_energy_eV_per_atom": -0.905, "structure_is_by_analogy": true}, {"formula": "Pr3Sn4", "space_group": "Cmcm", "share_of_atoms": 0.275, "formation_energy_eV_per_atom": -0.825, "structure_is_by_analogy": true}], "energy_above_that_mixture_meV_per_atom": -84}, "structure": {"cell": {"a": 4.542, "c": 16.979}, "sites": [["Pr", "2a", 0, 0, 0], ["Pr", "2b", 0, 0, 0.25], ["Zn", "4f", "1/3", "2/3", 0.1555], ["Sn", "4f", "1/3", "2/3", 0.6169]], "relaxed_in": "r²SCAN", "before_relaxation": {"source": "a calculated one from the Materials Project", "space_group": "P6_3/mmc", "cell": {"a": 4.541, "c": 16.985}, "sites": [["Pr", "2a", 0, 0, 0], ["Pr", "2b", 0, 0, 0.25], ["Zn", "4f", "1/3", "2/3", 0.1562], ["Sn", "4f", "1/3", "2/3", 0.6167]]}}, "notes_on_the_results": {"notes": ["Learned potentials relaxed some other structures of this formula and put them higher, and DFT didn't calculate them. The nearest is in space group I4/mmm, and is estimated to lie about 155 meV per atom higher.", "The relaxed crystal is itself among the listed phases, one from the Materials Project, and the Materials Project or the COD lists a sample in its space group.", "No lower state came from starting with parallel spins.", "Its electrons could fill whole bands, but these overlap the next by at least 0.89 eV."]}, "run_times": {"relaxation_and_ground_state": ["Our DFT code, r²SCAN single point, 5 runs (12 atoms): from 13 s (192 k-points, light settings) to 23 s (192 k-points, spin-polarised, light settings) on 4 vCPUs (AMD EPYC), summing to 88 s.", "Our DFT code, r²SCAN relaxation (12 atoms, 192 k-points, 6 steps): 10 s on 16 vCPUs (AMD EPYC).", "Our DFT code, r²SCAN single point with band energies (12 atoms, 243 k-points, bands at 90 k-points): 13 s on 16 vCPUs (AMD EPYC)."]}}